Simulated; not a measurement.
{"formula": "Rh2O3", "space_group": "R-3c", "property": "the gap in a hybrid made for molecules, with unscreened exchange at long range", "method": {"name": "a long-range corrected hybrid, starting from the crystal as relaxed in r²SCAN", "program": "dft", "settings": {"hybrid": "CAM-B3LYP"}, "run_in": "CAM-B3LYP", "as_run": ["The DFT code calculated the crystal as relaxed in r²SCAN, with no atom moved, in CAM-B3LYP, which has 19% exact exchange at short range and 65% at long range, with parameters fitted to molecules."], "in_general": "CAM-B3LYP (Yanai et al., 2004) and LC-ωPBE (Vydrov and Scuseria, 2006) lack a crystal's screening. Spin–orbit coupling and zero-point motion are left out. Allowing for those, in our tests CAM-B3LYP's gaps were 1 to 3 eV too wide in semiconductors and main-group oxides, and LC-ωPBE's 4 to 5, reaching 5 and 7 with partly filled d shells. CAM-B3LYP was within about 1 eV in alkali halides and alkaline-earth fluorides. The DFT code gives the levels and the moments. Our own scripts find the band edges, taking levels between the k-mesh's points from a like hybrid of shorter range."}, "notes": ["The DFT code calculated the crystal as relaxed in r²SCAN, with no atom moved, in CAM-B3LYP, which has 19% exact exchange at short range and 65% at long range, with parameters fitted to molecules."], "structure": {"cell": {"a": 5.139, "c": 13.879}, "sites": [["Rh", "12c", 0, 0, 0.151], ["O", "18e", 0.2998, 0, 0.25]], "relaxed_in": "r²SCAN", "starting_structure": "a calculated one from the Materials Project"}, "values": {"band_gap_by_CAM-B3LYP_in_eV": 5.97}, "notes_on_the_results": {"notes": ["Band gap (CAM-B3LYP): 5.97 eV, indirect, from a point near k = (0.14, 0.14, 0) to a point near k = (0, 0.43, 0.75). The least direct gap is 6.10 eV, at a point near k = (0, 0.22, 0.27). r²SCAN's own gap is 0.98 eV, from Γ to the zone-boundary point k = (0, 0.5, 1), and its least direct gap is 1.20 eV. Here k is in the reciprocal axes of the conventional cell."]}, "run_times": {"this_calculation": ["CAM-B3LYP single point (10 atoms, 196 k-points): 25 s on 16 vCPUs (AMD EPYC).", "The DFT code, double-range-separated hybrid single point with band energies (10 atoms, 196 k-points, bands at 2 k-points): 38 s on 16 vCPUs (Intel Xeon).", "Together these used 17 vCPU-minutes."]}}